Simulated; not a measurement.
{"material": "amorphous Sc₀.₈Y₀.₂O₁.₅ on SiGe₃", "family": "amorphous insulators on silicon, germanium and other cubic channels", "design": {"channel": "SiGe3", "host": "Sc", "guest": "Y", "share": 0.2, "nitrogen": 0}, "what": "one periodic stack of amorphous Sc₀.₈Y₀.₂O₁.₅ and SiGe₃(001), with two interfaces", "formula": "Sc40Y10Ge64O91Si24", "method": "A stack is periodic, with two abrupt interfaces on SiGe₃(001), and has no native oxide, interlayer, hydrogen or fixed charge. The insulator has just enough extra anions to take the electrons of the faces' cut bonds. The channel is an unstrained, ordered cell of eight atoms, and not a random alloy. The insulator was melted and quenched between the faces by the learned potential PET-MAD, with every mass set to 25 u, under restraints that keep the channel whole, its back bonds free of anions, the anions apart and the film unpolarised. Then r²SCAN relaxed it for up to about eight steps at one k-point, with the channel's inner planes held, and lined up the two sides by the potentials at their atoms. The insulator's edges are medians over 6 cells of the glass alone, which PET-MAD quenched and r²SCAN relaxed. They are from PBE0 with 1/ε∞ of exact exchange, in one snapshot of PET-MAD's zero-point and 300 K vibrations. The channel's edges are HSE06's at r²SCAN's lattice, with the valence edge raised as spin–orbit coupling raises r²SCAN's. The code is our DFT code, but for the channel's lattice and spin–orbit shift and the glass's ε∞, which are VASP's.", "check_against_measurements": {"summary": "This method failed its check, against internal photoemission from one group on 12 channels and photoemission from seven groups on silicon. Between channels, a change in the insulator's conduction edge over the channel's valence edge was 0.68 eV off (root mean square), where 0.5 was allowed and predicting no change gives 0.70. A change of insulator was 0.69 eV off for electrons, against 0.64, and 0.87 for holes, against 0.92. Without silica, both were about twice as far off as predicting no change. Against internal photoemission, the conduction edges of insulators other than silica lay 0.5 eV too low on silicon, on average, and 0.5 eV too high on germanium. Barriers for holes were 0.7 eV too high on average, and Al₂O₃'s and HfO₂'s on silicon 0.9 to 2.3 eV too high. Nine of the alloy channels weren't compared, SiGe among them. The channel's gap, which the barrier for electrons subtracts, is unchecked, as are the density, the permittivity and the bonds.", "properties": {}}, "caveats": ["The potential feels no long-range field, and it sets where the ions near the interface end up, and so the interface's dipole. Melting eight pairs again in r²SCAN moved their mean barriers by up to 0.7 eV, and the standard errors leave that out.", "A stack has a gap if r²SCAN gives it over 0.3 eV at its one k-point. The others are averaged in, and the mean is unsound if they are the majority.", "By our own rule, a cell is partly crystallised if its cations' strongest Bragg peak is over half a perfect crystal's. Glassy ones have 0.15 to 0.4 of it, and some lie between.", "The hybrid's gaps of these glasses can miss those of real films by about 2 eV either way. Silica's is 9.9 eV against a measured 8.9 (Afanas'ev and Stesmans, 2000)."], "this_stack": {"electron_barrier_ev": 2.748, "hole_barrier_ev": 2.389, "r2scan_gap_at_one_k_point_ev": 1.21}, "mean_of_all_stacks": {"electron_barrier_ev": 2.352, "hole_barrier_ev": 2.785, "percent_with_a_gap": 90.0}, "partly_crystallised": false, "strongest_bragg_peak_of_the_cations": 0.256, "mean_atom_of_the_channel_faces": {"bonds_to_insulator_anions": 2.0, "bonds_to_insulator_cations": 0.0, "bonds_along_the_face": 0.0, "share_with_under_four_bonds": 0.0}, "largest_force_left_ev_angstrom": 0.056, "quench_ps": 14.1, "structure_from_learned_potential": {"lattice_angstrom": [[11.229, 0.0, 0.0], [0.0, 11.229, 0.0], [0.0, 0.0, 31.952]], "sites_fractional": [["Ge", 0.006, 0.0232, 0.4265], ["Ge", 0.2246, 0.2311, 0.4318], ["Ge", 0.9954, 0.488, 0.4407], ["Ge", 0.2605, 0.7863, 0.4424], ["Ge", 0.5065, 0.9681, 0.4467], ["Ge", 0.7736, 0.2832, 0.4361], ["Ge", 0.5196, 0.5049, 0.4417], ["Ge", 0.7295, 0.7257, 0.4391], ["Ge", 0.3884, 0.1158, 0.4005], ["Ge", 0.3656, 0.6217, 0.402], ["Ge", 0.8648, 0.1371, 0.3889], ["Ge", 0.8769, 0.6218, 0.3963], ["Si", 0.1248, 0.3804, 0.3918], ["Si", 0.1336, 0.8844, 0.3914], ["Si", 0.6324, 0.3859, 0.3928], ["Si", 0.629, 0.8701, 0.395], ["Si", 0.2586, 0.0055, 0.3515], ["Si", 0.251, 0.5033, 0.3526], ["Si", 0.7452, 0.9977, 0.3515], ["Si", 0.7537, 0.5042, 0.3505], ["Ge", 0.0018, 0.256, 0.349], ["Ge", 0.0031, 0.7522, 0.353], ["Ge", 0.504, 0.2515, 0.3541], ["Ge", 0.4958, 0.7464, 0.3542], ["Ge", 0.1264, 0.1236, 0.3075], ["Ge", 0.3736, 0.3764, 0.3075], ["Ge", 0.1264, 0.6236, 0.3075], ["Ge", 0.3736, 0.8764, 0.3075], ["Ge", 0.6264, 0.1236, 0.3075], ["Ge", 0.8736, 0.3764, 0.3075], ["Ge", 0.6264, 0.6236, 0.3075], ["Ge", 0.8736, 0.8764, 0.3075], ["Ge", 0.0014, 0.9986, 0.2626], ["Ge", 0.2486, 0.2514, 0.2626], ["Ge", 0.0014, 0.4986, 0.2626], ["Ge", 0.2486, 0.7514, 0.2626], ["Ge", 0.5014, 0.9986, 0.2626], ["Ge", 0.7486, 0.2514, 0.2626], ["Ge", 0.5014, 0.4986, 0.2626], ["Ge", 0.7486, 0.7514, 0.2626], ["Ge", 0.3736, 0.1236, 0.2187], ["Ge", 0.3736, 0.6236, 0.2187], ["Ge", 0.8736, 0.1236, 0.2187], ["Ge", 0.8736, 0.6236, 0.2187], ["Si", 0.1264, 0.3764, 0.2187], ["Si", 0.1264, 0.8764, 0.2187], ["Si", 0.6264, 0.3764, 0.2187], ["Si", 0.6264, 0.8764, 0.2187], ["Si", 0.2486, 0.9986, 0.1757], ["Si", 0.2486, 0.4986, 0.1757], ["Si", 0.7486, 0.9986, 0.1757], ["Si", 0.7486, 0.4986, 0.1757], ["Ge", 0.0014, 0.2514, 0.1757], ["Ge", 0.0014, 0.7514, 0.1757], ["Ge", 0.5014, 0.2514, 0.1757], ["Ge", 0.5014, 0.7514, 0.1757], ["Ge", 0.1264, 0.1236, 0.1318], ["Ge", 0.3736, 0.3764, 0.1318], ["Ge", 0.1264, 0.6236, 0.1318], ["Ge", 0.3736, 0.8764, 0.1318], ["Ge", 0.6264, 0.1236, 0.1318], ["Ge", 0.8736, 0.3764, 0.1318], ["Ge", 0.6264, 0.6236, 0.1318], ["Ge", 0.8736, 0.8764, 0.1318], ["Ge", 0.0064, 0.9931, 0.0861], ["Ge", 0.253, 0.2501, 0.0823], ["Ge", 0.0035, 0.4986, 0.0853], ["Ge", 0.2523, 0.7485, 0.0877], ["Ge", 0.5041, 0.9977, 0.0831], ["Ge", 0.7533, 0.2464, 0.089], ["Ge", 0.5018, 0.4982, 0.0858], ["Ge", 0.7509, 0.7512, 0.0813], ["Ge", 0.3767, 0.118, 0.0356], ["Ge", 0.3728, 0.6249, 0.0418], ["Ge", 0.8746, 0.1177, 0.0452], ["Ge", 0.8799, 0.6172, 0.0372], ["Si", 0.1307, 0.3832, 0.0388], ["Si", 0.1393, 0.874, 0.0427], ["Si", 0.6352, 0.372, 0.0462], ["Si", 0.6325, 0.8821, 0.0341], ["Si", 0.2677, 0.972, 0.9932], ["Si", 0.2371, 0.5227, 0.9946], ["Si", 0.7469, 0.029, 0.9928], ["Si", 0.7714, 0.4642, 0.9994], ["Ge", 0.9863, 0.2579, 0.0017], ["Ge", 0.0344, 0.734, 0.9969], ["Ge", 0.5358, 0.235, 0.9977], ["Ge", 0.4778, 0.7679, 0.9943], ["O", 0.9529, 0.9919, 0.7918], ["Sc", 0.081, 0.1101, 0.7657], ["O", 0.6948, 0.5833, 0.7179], ["O", 0.191, 0.0139, 0.9544], ["Sc", 0.8979, 0.2144, 0.6745], ["O", 0.9381, 0.1211, 0.8773], ["Sc", 0.6212, 0.8881, 0.7611], ["O", 0.1369, 0.0243, 0.6345], ["O", 0.4047, 0.5236, 0.7155], ["Sc", 0.2611, 0.0792, 0.5922], ["O", 0.8577, 0.3538, 0.9836], ["Sc", 0.9838, 0.7074, 0.6167], ["O", 0.1254, 0.7482, 0.6561], ["O", 0.7397, 0.4003, 0.5496], ["O", 0.4639, 0.4046, 0.5743], ["O", 0.8898, 0.3754, 0.4607], ["Sc", 0.5279, 0.0444, 0.5516], ["O", 0.5216, 0.0097, 0.7236], ["O", 0.5135, 0.3176, 0.9519], ["Sc", 0.8457, 0.696, 0.7134], ["O", 0.2638, 0.5634, 0.8718], ["Sc", 0.0855, 0.9091, 0.6854], ["Y", 0.8165, 0.2218, 0.922], ["O", 0.6326, 0.7564, 0.6442], ["O", 0.5035, 0.4373, 0.4919], ["Sc", 0.8561, 0.9825, 0.7369], ["Sc", 0.3384, 0.3369, 0.5303], ["Sc", 0.4834, 0.8007, 0.6031], ["O", 0.4929, 0.4974, 0.8945], ["Sc", 0.5307, 0.6441, 0.6909], ["O", 0.0347, 0.546, 0.4902], ["O", 0.742, 0.8588, 0.7115], ["Y", 0.6059, 0.3742, 0.8511], ["Sc", 0.6202, 0.1505, 0.7319], ["O", 0.0663, 0.278, 0.6527], ["Sc", 0.2592, 0.6499, 0.6354], ["O", 0.1113, 0.0366, 0.5464], ["Y", 0.4318, 0.3611, 0.6486], ["O", 0.7816, 0.7655, 0.488], ["O", 0.5847, 0.6805, 0.5651], ["O", 0.5917, 0.43, 0.7869], ["Sc", 0.7194, 0.4192, 0.6891], ["O", 0.0644, 0.7873, 0.5641], ["O", 0.0228, 0.4345, 0.8225], ["O", 0.9606, 0.2242, 0.7999], ["O", 0.2989, 0.4179, 0.7853], ["Sc", 0.6032, 0.3035, 0.5273], ["O", 0.7255, 0.221, 0.8605], ["O", 0.5899, 0.9811, 0.4942], ["Y", 0.0737, 0.2188, 0.5202], ["Sc", 0.7053, 0.6142, 0.6188], ["Sc", 0.7829, 0.0596, 0.511], ["O", 0.4961, 0.6696, 0.8262], ["O", 0.8322, 0.6651, 0.5734], ["O", 0.3989, 0.9009, 0.7921], ["O", 0.6984, 0.5143, 0.9601], ["O", 0.5768, 0.3114, 0.7022], ["Sc", 0.2002, 0.1792, 0.6805], ["Sc", 0.9851, 0.9968, 0.5973], ["O", 0.2307, 0.0832, 0.8044], ["Sc", 0.4253, 0.6673, 0.882], ["O", 0.3191, 0.4663, 0.958], ["Sc", 0.2415, 0.9008, 0.8335], ["O", 0.3296, 0.2936, 0.7042], ["O", 0.6732, 0.1562, 0.5579], ["O", 0.1052, 0.1318, 0.4505], ["O", 0.1457, 0.6234, 0.9734], ["Sc", 0.4526, 0.5627, 0.5475], ["O", 0.3128, 0.8057, 0.8794], ["O", 0.8539, 0.3386, 0.7215], ["O", 0.9195, 0.3728, 0.895], ["O", 0.0844, 0.5645, 0.5874], ["O", 0.6588, 0.1398, 0.9771], ["O", 0.9822, 0.3512, 0.5667], ["Y", 0.1418, 0.7215, 0.8994], ["O", 0.9748, 0.8298, 0.7298], ["O", 0.0889, 0.8909, 0.8664], ["O", 0.7375, 0.5265, 0.8474], ["O", 0.3687, 0.8761, 0.9788], ["O", 0.2922, 0.5169, 0.523], ["O", 0.4478, 0.1988, 0.773], ["O", 0.2094, 0.2692, 0.5672], ["Sc", 0.8346, 0.1152, 0.8237], ["O", 0.6964, 0.2137, 0.4768], ["Sc", 0.3106, 0.2534, 0.8165], ["O", 0.6146, 0.6257, 0.4557], ["O", 0.9902, 0.0721, 0.7083], ["Sc", 0.9031, 0.517, 0.8604], ["O", 0.2331, 0.2956, 0.4814], ["O", 0.8698, 0.1097, 0.6189], ["O", 0.7527, 0.0958, 0.6925], ["O", 0.4276, 0.2988, 0.8574], ["O", 0.8781, 0.6255, 0.7708], ["O", 0.7186, 0.0601, 0.7755], ["O", 0.7502, 0.8122, 0.7961], ["Sc", 0.3907, 0.7267, 0.7826], ["Y", 0.6783, 0.6151, 0.7896], ["Sc", 0.4635, 0.3756, 0.7509], ["O", 0.8953, 0.1691, 0.5297], ["O", 0.4492, 0.1939, 0.529], ["Sc", 0.0385, 0.891, 0.5168], ["O", 0.8269, 0.0083, 0.9516], ["O", 0.9229, 0.8761, 0.6394], ["O", 0.2536, 0.4702, 0.6468], ["O", 0.1712, 0.7754, 0.4882], ["Sc", 0.029, 0.2787, 0.8591], ["O", 0.6325, 0.9162, 0.5835], ["O", 0.0177, 0.6539, 0.8529], ["Sc", 0.1799, 0.6467, 0.5386], ["O", 0.8661, 0.927, 0.5482], ["O", 0.3944, 0.9616, 0.5827], ["O", 0.8616, 0.6203, 0.6551], ["O", 0.2, 0.3007, 0.8662], ["Y", 0.9552, 0.7866, 0.8018], ["O", 0.1042, 0.5199, 0.7502], ["O", 0.9289, 0.9719, 0.4708], ["Sc", 0.3675, 0.0424, 0.7552], ["Sc", 0.9857, 0.3818, 0.7612], ["Sc", 0.1632, 0.5494, 0.8111], ["Sc", 0.5219, 0.4991, 0.9538], ["Y", 0.9006, 0.506, 0.5397], ["O", 0.1184, 0.2731, 0.7385], ["O", 0.2096, 0.7342, 0.7997], ["O", 0.5329, 0.7379, 0.7454], ["Y", 0.735, 0.9428, 0.6471], ["O", 0.4028, 0.7295, 0.6552], ["O", 0.3302, 0.1876, 0.6336], ["O", 0.2155, 0.0256, 0.7197], ["O", 0.333, 0.6858, 0.5768], ["O", 0.0145, 0.8014, 0.9473], ["Y", 0.0183, 0.9969, 0.9246], ["O", 0.588, 0.5063, 0.6477], ["O", 0.7955, 0.3334, 0.6397], ["O", 0.3847, 0.8726, 0.4608], ["Sc", 0.8197, 0.2573, 0.5827], ["Sc", 0.1201, 0.3855, 0.608], ["Sc", 0.2335, 0.4371, 0.7207], ["O", 0.4918, 0.6858, 0.9467], ["Sc", 0.3261, 0.4016, 0.8949], ["Sc", 0.7326, 0.7945, 0.5465], ["O", 0.0033, 0.1902, 0.9527]]}, "structure_after_r2scan": {"lattice_angstrom": [[11.229, 0.0, 0.0], [0.0, 11.229, 0.0], [0.0, 0.0, 31.952]], "sites_fractional": [["Ge", 0.9985, 0.0217, 0.428], ["Ge", 0.2176, 0.2269, 0.4339], ["Ge", 0.9933, 0.4832, 0.4418], ["Ge", 0.2557, 0.7876, 0.4433], ["Ge", 0.5003, 0.9638, 0.4468], ["Ge", 0.7704, 0.2814, 0.4369], ["Ge", 0.5151, 0.5079, 0.4416], ["Ge", 0.7293, 0.7206, 0.4406], ["Ge", 0.3837, 0.1154, 0.4023], ["Ge", 0.3607, 0.6221, 0.4028], ["Ge", 0.8618, 0.1358, 0.3892], ["Ge", 0.875, 0.6177, 0.397], ["Si", 0.1239, 0.3765, 0.3929], ["Si", 0.1289, 0.8844, 0.3928], ["Si", 0.6297, 0.3862, 0.3941], ["Si", 0.6291, 0.868, 0.3968], ["Si", 0.2559, 0.0042, 0.3519], ["Si", 0.2489, 0.5016, 0.3526], ["Si", 0.7429, 0.996, 0.3514], ["Si", 0.7519, 0.502, 0.3504], ["Ge", 0.0, 0.2548, 0.3491], ["Ge", 0.0017, 0.7504, 0.353], ["Ge", 0.5021, 0.25, 0.3546], ["Ge", 0.4952, 0.7453, 0.3546], ["Ge", 0.1264, 0.1236, 0.3075], ["Ge", 0.3736, 0.3764, 0.3075], ["Ge", 0.1264, 0.6236, 0.3075], ["Ge", 0.3736, 0.8764, 0.3075], ["Ge", 0.6264, 0.1236, 0.3075], ["Ge", 0.8736, 0.3764, 0.3075], ["Ge", 0.6264, 0.6236, 0.3075], ["Ge", 0.8736, 0.8764, 0.3075], ["Ge", 0.0014, 0.9986, 0.2626], ["Ge", 0.2486, 0.2514, 0.2626], ["Ge", 0.0014, 0.4986, 0.2626], ["Ge", 0.2486, 0.7514, 0.2626], ["Ge", 0.5014, 0.9986, 0.2626], ["Ge", 0.7486, 0.2514, 0.2626], ["Ge", 0.5014, 0.4986, 0.2626], ["Ge", 0.7486, 0.7514, 0.2626], ["Ge", 0.3736, 0.1236, 0.2187], ["Ge", 0.3736, 0.6236, 0.2187], ["Ge", 0.8736, 0.1236, 0.2187], ["Ge", 0.8736, 0.6236, 0.2187], ["Si", 0.1264, 0.3764, 0.2187], ["Si", 0.1264, 0.8764, 0.2187], ["Si", 0.6264, 0.3764, 0.2187], ["Si", 0.6264, 0.8764, 0.2187], ["Si", 0.2486, 0.9986, 0.1757], ["Si", 0.2486, 0.4986, 0.1757], ["Si", 0.7486, 0.9986, 0.1757], ["Si", 0.7486, 0.4986, 0.1757], ["Ge", 0.0014, 0.2514, 0.1757], ["Ge", 0.0014, 0.7514, 0.1757], ["Ge", 0.5014, 0.2514, 0.1757], ["Ge", 0.5014, 0.7514, 0.1757], ["Ge", 0.1264, 0.1236, 0.1318], ["Ge", 0.3736, 0.3764, 0.1318], ["Ge", 0.1264, 0.6236, 0.1318], ["Ge", 0.3736, 0.8764, 0.1318], ["Ge", 0.6264, 0.1236, 0.1318], ["Ge", 0.8736, 0.3764, 0.1318], ["Ge", 0.6264, 0.6236, 0.1318], ["Ge", 0.8736, 0.8764, 0.1318], ["Ge", 0.0051, 0.9938, 0.0872], ["Ge", 0.2515, 0.2501, 0.0833], ["Ge", 0.0017, 0.4992, 0.0858], ["Ge", 0.2521, 0.748, 0.0885], ["Ge", 0.5022, 0.9975, 0.0833], ["Ge", 0.7536, 0.2456, 0.0902], ["Ge", 0.5007, 0.4985, 0.0871], ["Ge", 0.7497, 0.7509, 0.0823], ["Ge", 0.3731, 0.119, 0.0364], ["Ge", 0.3707, 0.622, 0.0427], ["Ge", 0.8734, 0.1173, 0.0461], ["Ge", 0.8764, 0.6176, 0.0381], ["Si", 0.1261, 0.3802, 0.0398], ["Si", 0.1362, 0.8733, 0.0448], ["Si", 0.633, 0.3715, 0.0489], ["Si", 0.628, 0.8776, 0.0348], ["Si", 0.2612, 0.9716, 0.9959], ["Si", 0.2326, 0.5197, 0.9971], ["Si", 0.7426, 0.0263, 0.9961], ["Si", 0.7633, 0.4655, 0.002], ["Ge", 0.9783, 0.2597, 0.0019], ["Ge", 0.0329, 0.7337, 0.9995], ["Ge", 0.5343, 0.2367, 0.001], ["Ge", 0.4704, 0.7648, 0.9946], ["O", 0.9286, 0.9877, 0.7935], ["Sc", 0.0605, 0.1023, 0.7668], ["O", 0.6751, 0.5815, 0.7181], ["O", 0.1805, 0.0159, 0.9585], ["Sc", 0.8742, 0.214, 0.6766], ["O", 0.9194, 0.1176, 0.8792], ["Sc", 0.5969, 0.8867, 0.7634], ["O", 0.1109, 0.0313, 0.6344], ["O", 0.3725, 0.5507, 0.7274], ["Sc", 0.2396, 0.0773, 0.5934], ["O", 0.849, 0.3554, 0.986], ["Sc", 0.9662, 0.7098, 0.6164], ["O", 0.1065, 0.7523, 0.656], ["O", 0.7192, 0.401, 0.5496], ["O", 0.4474, 0.402, 0.5748], ["O", 0.8867, 0.3713, 0.4637], ["Sc", 0.5126, 0.0422, 0.5518], ["O", 0.5005, 0.0082, 0.7254], ["O", 0.5147, 0.3158, 0.9546], ["Sc", 0.8245, 0.6963, 0.7141], ["O", 0.2434, 0.5568, 0.8744], ["Sc", 0.0581, 0.911, 0.6836], ["Y", 0.7995, 0.2173, 0.9234], ["O", 0.6137, 0.7539, 0.6451], ["O", 0.4945, 0.439, 0.4915], ["Sc", 0.8319, 0.9821, 0.738], ["Sc", 0.321, 0.3344, 0.5324], ["Sc", 0.4646, 0.7985, 0.6027], ["O", 0.4752, 0.4908, 0.8948], ["Sc", 0.5109, 0.6487, 0.6906], ["O", 0.0279, 0.5439, 0.4914], ["O", 0.7208, 0.8577, 0.7128], ["Y", 0.5857, 0.3667, 0.8505], ["Sc", 0.5963, 0.1502, 0.7337], ["O", 0.0445, 0.2842, 0.6544], ["Sc", 0.2367, 0.6513, 0.6325], ["O", 0.0967, 0.0352, 0.5468], ["Y", 0.4136, 0.354, 0.6475], ["O", 0.7872, 0.7414, 0.4909], ["O", 0.5712, 0.6769, 0.5663], ["O", 0.5728, 0.4192, 0.7858], ["Sc", 0.6935, 0.4161, 0.692], ["O", 0.0461, 0.7788, 0.562], ["O", 0.0021, 0.4311, 0.8237], ["O", 0.941, 0.2195, 0.8017], ["O", 0.2753, 0.411, 0.789], ["Sc", 0.5873, 0.3004, 0.5259], ["O", 0.7058, 0.2154, 0.8628], ["O", 0.5835, 0.9794, 0.4947], ["Y", 0.0554, 0.2216, 0.5208], ["Sc", 0.687, 0.6107, 0.62], ["Sc", 0.7707, 0.0603, 0.5131], ["O", 0.4679, 0.6533, 0.8233], ["O", 0.8153, 0.6607, 0.5747], ["O", 0.3738, 0.8865, 0.789], ["O", 0.6854, 0.519, 0.9646], ["O", 0.5492, 0.3101, 0.703], ["Sc", 0.1766, 0.1834, 0.6823], ["Sc", 0.9585, 0.0101, 0.595], ["O", 0.212, 0.074, 0.805], ["Sc", 0.4051, 0.6589, 0.8799], ["O", 0.3107, 0.4598, 0.9602], ["Sc", 0.2292, 0.8863, 0.8323], ["O", 0.3075, 0.3081, 0.7048], ["O", 0.6565, 0.1574, 0.5587], ["O", 0.0956, 0.1308, 0.4525], ["O", 0.1414, 0.6217, 0.9773], ["Sc", 0.4393, 0.5603, 0.5475], ["O", 0.2975, 0.7994, 0.8806], ["O", 0.8297, 0.3345, 0.724], ["O", 0.8964, 0.3705, 0.8961], ["O", 0.0847, 0.5704, 0.5919], ["O", 0.6545, 0.1379, 0.9817], ["O", 0.9607, 0.3634, 0.5666], ["Y", 0.1228, 0.7176, 0.8989], ["O", 0.9519, 0.8298, 0.7302], ["O", 0.0765, 0.8886, 0.8682], ["O", 0.7124, 0.5207, 0.8476], ["O", 0.363, 0.8767, 0.9818], ["O", 0.2795, 0.5122, 0.5238], ["O", 0.4217, 0.1965, 0.7735], ["O", 0.1881, 0.2697, 0.5687], ["Sc", 0.8147, 0.1105, 0.8251], ["O", 0.6955, 0.2133, 0.4787], ["Sc", 0.2892, 0.2446, 0.8183], ["O", 0.6062, 0.6298, 0.4572], ["O", 0.9652, 0.0718, 0.7094], ["Sc", 0.879, 0.5139, 0.8602], ["O", 0.2186, 0.2942, 0.483], ["O", 0.8429, 0.1132, 0.622], ["O", 0.7284, 0.0954, 0.6942], ["O", 0.4075, 0.2908, 0.8595], ["O", 0.8538, 0.6253, 0.7725], ["O", 0.6964, 0.0603, 0.7773], ["O", 0.7238, 0.8106, 0.7994], ["Sc", 0.3682, 0.7032, 0.7765], ["Y", 0.6552, 0.6103, 0.7893], ["Sc", 0.434, 0.3736, 0.7527], ["O", 0.8875, 0.156, 0.54], ["O", 0.4346, 0.1927, 0.529], ["Sc", 0.0264, 0.8883, 0.5168], ["O", 0.8199, 0.0048, 0.9545], ["O", 0.9054, 0.8812, 0.6381], ["O", 0.2402, 0.4747, 0.6493], ["O", 0.1637, 0.7755, 0.4884], ["Sc", 0.0077, 0.2766, 0.8604], ["O", 0.6159, 0.9139, 0.5836], ["O", 0.9864, 0.655, 0.8564], ["Sc", 0.1649, 0.6424, 0.5375], ["O", 0.8483, 0.9229, 0.5486], ["O", 0.3785, 0.9639, 0.584], ["O", 0.8437, 0.626, 0.6557], ["O", 0.1791, 0.2955, 0.8683], ["Y", 0.9258, 0.7838, 0.8035], ["O", 0.0823, 0.5143, 0.7513], ["O", 0.9166, 0.9777, 0.4726], ["Sc", 0.3433, 0.0346, 0.7554], ["Sc", 0.9679, 0.3728, 0.7622], ["Sc", 0.1476, 0.537, 0.8116], ["Sc", 0.5103, 0.498, 0.9534], ["Y", 0.8722, 0.5096, 0.5348], ["O", 0.0973, 0.2634, 0.74], ["O", 0.1942, 0.719, 0.8027], ["O", 0.5205, 0.736, 0.7459], ["Y", 0.7158, 0.9423, 0.6481], ["O", 0.3823, 0.7294, 0.6544], ["O", 0.3081, 0.1871, 0.6357], ["O", 0.1918, 0.0259, 0.7196], ["O", 0.3208, 0.6864, 0.5752], ["O", 0.0097, 0.801, 0.9504], ["Y", 0.0106, 0.996, 0.9252], ["O", 0.5626, 0.507, 0.65], ["O", 0.7723, 0.3373, 0.6417], ["O", 0.3803, 0.8699, 0.4635], ["Sc", 0.8001, 0.2632, 0.5849], ["Sc", 0.0995, 0.3893, 0.6088], ["Sc", 0.2145, 0.4532, 0.7176], ["O", 0.477, 0.683, 0.947], ["Sc", 0.3072, 0.3961, 0.896], ["Sc", 0.7182, 0.7903, 0.5468], ["O", 0.9915, 0.1918, 0.9531]]}, "definitions": "The barrier for holes is the channel's valence edge less the insulator's, and that for electrons is the insulator's conduction edge less the channel's. By our own rule, the glass's valence edge passes over one filled level for every 20 anions, which in oxides usually puts it 0.2 to 0.7 eV under the highest, and with nitrogen can put it further. Its conduction edge passes over up to as many empty levels that are spread over fewer than ten atoms.", "run_times": ["r²SCAN and HSE06 on the channel's crystal in our DFT code (8 atoms): 227 s on 16 vCPUs (AMD EPYC).", "melt, quench and vibrations of the glass with PET-MAD, 6 runs (100 atoms): 1,062 to 2,041 s each on 4 vCPUs (AMD EPYC, Intel Xeon).", "r²SCAN relaxation of the glass in our DFT code, 6 runs (100 atoms): 71 to 405 s each on 16 vCPUs (AMD EPYC, Intel Xeon).", "levels of the glass in our DFT code, once with HSE06 and twice with dielectric-dependent PBE0, 6 runs (100 atoms): 217 to 459 s each on 16 vCPUs (AMD EPYC, Intel Xeon).", "melt and quench of the insulator on the channel with PET-MAD, 10 runs (229 atoms): 816 to 1,332 s each on 16 vCPUs (AMD EPYC, Intel Xeon).", "r²SCAN relaxation of the stack in our DFT code, 10 runs (229 atoms): 188 to 735 s each on 16 vCPUs (AMD EPYC, Intel Xeon)."]}